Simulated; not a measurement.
{"formula": "MgCo3O6", "space_group": "C2", "property": "magnetic ground state among collinear orders", "method": {"name": "r²SCAN+U (U = 2.3 eV on Co)", "program": "dft", "known_error": "On oxides and halides with a U in our tests, it told rightly whether a magnet has a net moment or is an antiferromagnet in 158 of 184, missed measured ordered moments by 0.3 μB on average, and gave an order to 10 of 11 that really have none. Its competing phases and elements may have used any of our builds. Put on one zero, their energies agreed within 0.13 meV per atom in nine of ten, but about one magnetic run in fifty ended in another state."}, "notes": ["The moments are spins alone, and a site's is that within a sphere whose radius is about 0.4 of its atom's shortest bond.", "A label such as Co1 counts that element's sites, in the structure's order.", "The crystal's structure is within 0.1 Å of space group C2/m.", "In our tests on oxides, the gap in r²SCAN with a U missed measured ones by 0.5 eV on average, and was about as often too wide as too narrow.", "With a U, an order of the d orbitals can distort a crystal far more than it really does."], "caution": "Some of these results are doubtful; see the notes after them.", "values": {"magnetic_order": "antiferromagnetic", "kind_of_order_is_decided_in_this_method": true, "net_moment_μB_per_formula_unit": 0.0, "site_moments_μB": {"Co1": [1.04, -1.04], "O1": [0.04, -0.04]}, "list_of_orders": [{"order": "the ground state's order (spins opposed in 2/3 of the Co1–Co1 pairs at 4.83 Å, all at 5.11 Å and all at 5.79 Å)", "energy_meV_per_magnetic_atom": -6.3}, {"order": "spins opposed in 2/3 of the Co1–Co1 pairs at 4.83 Å, none at 5.11 Å and none at 5.79 Å", "energy_meV_per_magnetic_atom": -5.3}, {"order": "spins opposed in 2/3 of the Co1–Co1 pairs at 4.83 Å, all at 5.11 Å and none at 5.79 Å", "energy_meV_per_magnetic_atom": -5.2}, {"order": "spins opposed in 2/3 of the Co1–Co1 pairs at 4.83 Å, none at 5.11 Å and all at 5.79 Å", "energy_meV_per_magnetic_atom": -4.9}, {"order": "parallel spins", "energy_meV_per_magnetic_atom": 0}]}, "structure": {"cell": {"a": 4.841, "b": 8.362, "c": 5.109, "beta": 108.83}, "sites": [["Mg", "2a", 0, 0, 0], ["Co", "2b", 0, 0.1721, 0.5], ["Co", "2b", 0, 0.5031, 0.5], ["Co", "2b", 0, 0.8347, 0.5], ["O", "4c", 0.225, 0.0052, 0.7052], ["O", "4c", 0.2397, 0.3395, 0.7062], ["O", "4c", 0.2459, 0.6656, 0.7066]], "relaxed_in": "r²SCAN+U (U = 2.3 eV on Co)", "starting_structure": "a calculated one, made by putting other elements into a structure from the Materials Project or the Crystallography Open Database and relaxing it with the learned potential PET-OMat"}, "ground_state": {"method": "r²SCAN+U", "program": "dft", "energy_above_hull_meV_per_atom": 69}, "notes_on_the_results": {"notes": ["By their coarse meshes of k-points, the list's energies can be several meV off.", "The crystal's relaxation began in space group C2/m with 10 atoms in the primitive cell, and didn't keep that symmetry.", "Spins are opposed in 2/3 of the Co1–Co1 pairs at 4.83 Å and in all at 5.11 Å.", "This is the lowest state found from 12 collinear starts. The list's distances and energies, per magnetic atom, are from rougher runs with fewer k-points, on the structure relaxed from parallel spins. With the two compared states relaxed and with the full k-points, this state lies 6.4 meV per magnetic atom below parallel spins. The list leaves out further states, from −0.5 up. The atoms that count as magnetic here are 1/3 of the Co.", "The electrons with a U may settle in several states, and this is the lowest that a search found in this cell. The orbitals with a U have less symmetry than the starting structure, and the atoms were free to follow. A run that starts from free atoms' orbitals, with high parallel spins, ends instead in a metal with moments of 1.7 μB. That lies 178 meV per atom above the lowest state that a search of the orbitals finds, with both on a starting guess that a learned potential had relaxed and DFT hadn't."]}}